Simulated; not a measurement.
{"formula": "RbPmTe4", "space_group": "P4/nbm", "property": "band gap", "method": {"name": "HSE06, without phonons or spin–orbit coupling, but for the values that name the coupling", "program": "our DFT code", "known_error": "In our tests on six semiconductors with 4f electrons in the core, HSE06's gap was narrower than the measured one, mostly an edge of absorption, by 0.35 eV on average and by up to 0.6."}, "notes": ["HSE06's band edges were sought on its k-mesh, at points where the ground state's bands lie at or near their edges, and where its own levels pointed to a narrower gap. So a place that symmetry doesn't fix is usually taken from those bands, and is only rough.", "Real 4f levels can lie within the gap, and absorb light below it.", "Coordinates of k are in the reciprocal axes of the conventional cell.", "The remaining notes are on the crystal's structure and ground state.", "Pm is calculated as trivalent, with its 4f electrons held in the core, so their moment and levels are left out. Its PAW file is pslibrary's, regenerated with an added f projector that was set by agreement with VASP.", "The ground state's values with spin–orbit coupling are our DFT code's without it, plus the changes that VASP finds in r²SCAN, since our DFT code can't add it with our PAW files that hold 4f electrons in the core."], "values": {"band_gap_eV": 0.76, "gap_type": "indirect", "valence_top_at": "Γ", "conduction_bottom_at": "near k = (0.29, 0.29, 0)", "least_direct_gap_eV": 1.56, "least_direct_gap_at": "Γ", "band_gap_with_spin_orbit_eV": 0.71, "least_direct_gap_with_spin_orbit_eV": 1.5}, "structure": {"origin_choice": 2, "cell": {"a": 6.917, "c": 9.023}, "sites": [["Rb", "2a", 0.25, 0.25, 0], ["Pm", "2b", 0.25, 0.25, 0.5], ["Te", "8m", 0.107, 0.893, 0.2918]], "relaxed_in": "r²SCAN+rVV10", "starting_structure": "a calculated one from the Alexandria database"}, "ground_state": {"method": "r²SCAN+rVV10", "program": "our DFT code", "energy_above_hull_meV_per_atom": 0, "band_gap_eV": 0.42, "band_gap_with_spin_orbit_eV": 0.37, "magnetic_order_without_4f_moments": "none"}, "notes_on_the_results": {"notes": ["The gap with spin–orbit coupling is HSE06's, less the 0.05 eV that the coupling takes from the gap in VASP's r²SCAN on this structure. That is only an estimate. The least direct gap with it is estimated in the same way. The coupling can't be added in our DFT code, since our PAW files with 4f electrons in the core are only scalar-relativistic."]}, "run_times": {"this_property": ["Our DFT code, HSE06 single point with band energies (12 atoms, 32 k-points, bands at 1 k-point): 3.0 min on 16 vCPUs (Intel Xeon)."]}}